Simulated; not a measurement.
{"formula": "Bi3O4F", "space_group": "C2/m", "property": "orbital make-up of the electronic states", "method": {"name": "r²SCAN+rVV10, with Löwdin's projections of the states", "program": "our DFT code", "known_error": "In our tests on 61 crystals, our DFT code and VASP agreed within 0.05 eV on a centre and 1 point on a share nine times in ten, but another choice of orbitals often changes a share by 10 to 60% of itself, and typically moves a centre by 0.1 eV, or by 0.3 for an early metal's d and 0.7 for a metal's p."}, "notes": ["Our DFT code projects the states on free atoms' orbitals, made orthogonal by Löwdin's method, and our own script averages over energy, so counts and shares are approximate.", "A shell's centre is the mean energy of the middle 80% of its filled states, over all its element's atoms, and its marks are the means around their 10% and 90% points. Its count includes its share of the bonds, so a formally empty shell has one too.", "What a shell has below the lowest energy that is counted, as in the 2s bands of N, O and F, is left out, so its count can be short.", "Energies are from the valence-band top, and states are counted down to −12 eV, or −17 for Bi 6s. A shell may have gaps between its marks, so its centre is a mean and needn't be a level. Weight in a distant band can pull a mark far out, and the centre too.", "The shares of the highest filled and the lowest empty state are means over any states that are degenerate with them. Those within 0.3 eV can differ, since a flatter band nearby can outweigh that state.", "The rest of the states lies in shells that aren't named, such as most elements' outer s, or in no orbital, as between the atoms.", "These states are calculated without spin–orbit coupling, which would split Bi 6p.", "The remaining notes are on the crystal's structure and ground state.", "Without spin–orbit coupling, a wide gap in r²SCAN+rVV10 of an oxide of Bi is typically within about 10% of the measured edge of absorption.", "With spin–orbit coupling a gap in r²SCAN+rVV10 is usually too narrow, so it needn't be nearer the real one than the gap without."], "caution": "The crystal's structure or ground state is in some doubt; see the notes after the results.", "structure": {"cell": {"a": 16.541, "b": 3.508, "c": 9.847, "beta": 114}, "sites": [["Bi", "4i", 0.0896, 0, 0.4562], ["Bi", "4i", 0.141, 0, 0.9105], ["Bi", "4i", 0.3063, 0, 0.7458], ["O", "4i", 0.109, 0, 0.2571], ["O", "4i", 0.2543, 0, 0.1205], ["O", "4i", 0.3238, 0, 0.4931], ["O", "4i", 0.3907, 0, 0.9805], ["F", "4i", 0.4763, 0, 0.3272]], "relaxed_in": "r²SCAN+rVV10", "starting_structure": "a calculated one from the Materials Project"}, "values": {"filled_shells": {"Bi 6s": {"electrons_per_atom": 1.7, "centre_eV": -8.22, "lower_mark_eV": -10.1, "upper_mark_eV": -0.9}, "Bi 6p": {"electrons_per_atom": 1.4, "centre_eV": -3.46, "lower_mark_eV": -5.2, "upper_mark_eV": -1.1}, "O 2p": {"electrons_per_atom": 5.0, "centre_eV": -2.34, "lower_mark_eV": -5.6, "upper_mark_eV": -0.6}, "F 2p": {"electrons_per_atom": 5.7, "centre_eV": -3.48, "lower_mark_eV": -4.7, "upper_mark_eV": -2.0}}, "shares_within_0.3_eV_of_the_valence_band_top_percent": {"O 2p": 73, "Bi 6s": 15, "Bi 6p": 7, "F 2p": 3, "the rest": 2}, "shares_within_0.3_eV_of_the_conduction_band_bottom_percent": {"Bi 6p": 62, "O 2p": 18, "Bi 6s": 6, "F 2p": 1, "the rest": 13}, "shares_of_the_highest_filled_state_percent": {"O 2p": 79, "Bi 6s": 13, "Bi 6p": 4, "F 2p": 2, "the rest": 2}, "shares_of_the_lowest_empty_state_percent": {"Bi 6p": 62, "O 2p": 17, "Bi 6s": 7, "F 2p": 1, "the rest": 14}}, "ground_state": {"method": "r²SCAN+rVV10", "program": "our DFT code", "energy_above_hull_meV_per_atom": 109, "magnetic_order": "none"}, "notes_on_the_results": {"notes": ["The remaining notes are on the crystal's structure and ground state.", "Another structure of this formula, one from the Materials Project in space group P2/c, lies 77 meV per atom below the crystal."]}, "run_times": {"this_property": ["Our DFT code, r²SCAN+rVV10 single point with density of states (16 atoms, 192 k-points, 1,792-point k-mesh for the density of states): 2.0 min on 16 vCPUs (Intel Xeon)."]}}